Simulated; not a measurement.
{"formula": "Zr2AlC", "space_group": "P6_3/mmc", "property": "vacancy", "of": {"defect": "Zr vacancy", "ends_as": "Al on Zr's site beside a vacancy of Al", "charge": 0}, "method": {"name": "r²SCAN supercell, relaxed in a fixed cell", "program": "dft", "known_error": "In 25 pure metals the vacancy's energy was 0.3 eV from the measured one on average and up to 1.1 eV off; no alloy or metallic compound was checked, and of magnetic compounds only two oxides, whose O vacancies were 0.3 and 0.9 eV too high."}, "notes": ["Those differ slightly, which adds to the error of any difference between the runs, and can by itself fail a check.", "It is in a supercell of 72 atoms that repeats every 10.0 Å.", "In the compound the chemical potential of Zr is at most its element's, and wherever it is lower, the vacancy costs less by as much."], "caution": "Some of these results are doubtful; see the notes after them.", "values": {"formation_energy_with_its_atom_put_in_its_element_eV": 4.24, "the_same_with_no_atom_moved_eV": 6.2, "element_as": "ω-Zr (space group P6/mmm, lower in r²SCAN than its usual form)", "change_of_net_moment_muB": null}, "structure": {"cell": {"a": 3.319, "c": 14.583}, "sites": [["Zr", "4f", "1/3", "2/3", 0.5868], ["Al", "2c", "1/3", "2/3", 0.25], ["C", "2a", 0, 0, 0]], "relaxed_in": "r²SCAN", "starting_structure": "a calculated one from the Materials Project"}, "ground_state": {"method": "r²SCAN", "program": "dft", "energy_above_hull_meV_per_atom": 47, "magnetic_order": "none"}, "notes_on_the_results": {"notes": ["Relaxing moves the nearest atoms: 3 C by 0.02 Å inwards on average. One Al atom moves into the empty site and leaves its own, so the defect is an antisite beside a vacancy of Al. The distances that shorten by 0.4 Å or more, to under 3.6 Å, are 2 Al–Zr from 5.93 to 2.94 Å, 1 Al–Zr from 4.91 to 2.99 Å, 1 Al–C from 5.29 to 2.08 Å, 2 Al–Zr from 5.60 to 3.21 Å, 2 Al–C from 4.12 to 2.16 Å, 2 Al–Zr from 4.51 to 3.31 Å and 2 more, which may include new bonds.", "A learned potential (PET-OMat) gave DFT its first guess, and found no other low minimum by pushing the atoms around this vacancy. The potential also relaxed nearby atoms of other elements into the empty site. Only its lowest result was a further starting structure for DFT, with one Al moved in from 3.1 Å away. That led to the lowest form. A form with the site still empty could persist behind a barrier, which wasn't calculated. Such a search can miss a still lower form. Also relaxed: the same site from its first guess, 1.08 eV higher (its largest move is Al's 0.80 Å and its shortest new contact is Al–Al at 2.73 Å).", "It came out with a moment of 0.7 μB, which isn't settled, since r²SCAN gives false moments to some non-magnetic metals."]}, "run_times": {"this_property": ["The learned potential PET-OMat, relaxations of a supercell with a vacancy (71 atoms, 1 defect position): 37 s on 16 vCPUs (AMD EPYC).", "r²SCAN relaxation in a fixed cell (71 atoms, 18 k-points, 6 steps): 2.3 min on 4 vCPUs (Intel Xeon 6975P-C).", "r²SCAN relaxation in a fixed cell (71 atoms, 18 k-points, 9 steps): 6 s on one H100 GPU.", "r²SCAN single point, 2 runs (71 atoms): 5 s (18 k-points, spin-polarised) and 6 s (144 k-points) on one H100 GPU.", "r²SCAN single point, 5 runs: from 10 s (8 atoms, 162 k-points) to 5.9 min (71 atoms, 18 k-points, spin-polarised) on 4 vCPUs (Intel Xeon), summing to 14 min.", "r²SCAN single point, 3 runs: from 23 s (8 atoms, 1,296 k-points) to 21 min (71 atoms, 18 k-points, spin-polarised) on 4 vCPUs (Intel Xeon), summing to 40 min.", "r²SCAN single point, 2 runs (71 atoms, 18 k-points, spin-polarised): 1.8 to 3.7 min each on 16 vCPUs (Intel Xeon).", "r²SCAN relaxation in a fixed cell, 3 runs (18 k-points): from 71 s (71 atoms, 6 steps) to 4.1 min (71 atoms, spin-polarised, 6 steps) on 16 vCPUs (Intel Xeon), summing to 8.3 min.", "r²SCAN single point (71 atoms, 144 k-points, spin-polarised): 98 min on 16 vCPUs (Intel Xeon).", "Together these used 34 vCPU-hours and 18 s of an H100.", "Its runs, timed or not, include those on the perfect crystal, but not any shared ones behind its element's energy.", "Besides those, the learned potential PET-OMat, relaxations with an atom of another element moved into the empty site: 11 min on 16 vCPUs (AMD EPYC), for 64 vacancies at once."]}}